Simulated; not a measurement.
{"what": "The passage of one B atom through monolayer 1H-MoS₂ with O in place of one S of the upper face.", "series": ["Non-metal atoms through monolayer 1H-MoS₂ with O in place of one S of the upper face (the atom changes)", "B atoms through openings in monolayer 1H-MoS₂ (the opening changes)", "B atoms through sheets with O in place of one chalcogen of the upper face (the sheet changes)"], "method": "Plane-wave PAW DFT in VASP 6.6.1, with Gaussian smearing of 0.01 eV, and a correction of the energy for the cell's dipole. Structures, and every value that names no other method, are from r²SCAN+rVV10 on Γ alone, at its own lattice constant. Structures, paths and vibrations are on quicker settings (450 eV, coarser grids and softer datasets), and the values under energies are single points at 500 eV. At each minimum and top the next lower total moment was tried too. So was the next higher, if the free guest and the empty sheet have that much, if moments were opposed, or if the gap for turning a spin was under 1.2 eV. Where a low-lying state had two or more unpaired electrons on separate atoms, one start with those opposed was tried as well. The values of HSE06+D3(BJ), rev-vdW-DF2, RPBE+D3(0) are single points at those structures, from r²SCAN+rVV10's lowest spin state and any of another total within 0.4 eV, and not their own minima or saddles. D3 is added by the library dftd3, with no three-body term. Each value under energies includes the change that r²SCAN+rVV10 gave on a shifted 2×2 k-mesh. The periodic cell is neutral, with one guest, and the sheet free-standing, with no substrate or field. Spin is collinear, with no spin–orbit coupling. Energies are static, with no zero-point or thermal terms, except where they say so.", "search": "The learned potential PET-MAD-S 1.6 proposed the structures: it dropped the atom on up to ten spots of each face (or of one, where they're alike) and put it at 16 random places in the sheet, all within 2.4 Å of the defect's middle, and relaxed 12 ways through, of which 2 had their minima relaxed in DFT. The minima and tops given here were then relaxed in r²SCAN+rVV10, with every atom free and the cell fixed, by our own optimiser. A hop's images were roughly relaxed across it, each with a spring to its proposed place, and its saddle was then converged with no spring. A saddle's order was tested only in the guest's own vibrations. The atom was also dropped into the widest channel in r²SCAN+rVV10 itself, and straight over the potential's best landing if that lay within the sheet and no other drop had reached it. The path is the lowest over all those hops, which may be joined through copies by symmetry. Hops that looked far lower than the highest weren't climbed. No path was tried on which the atom stays behind in place of one of the sheet's, or carries one away, so a lower route may exist.", "lab_check": "This kind missed its only measured barrier: r²SCAN+rVV10 gives 4.2 eV for H through flat graphene, four times the 1.0 eV that one lab infers for it (Sun et al., arXiv:1912.09220), perhaps of another process. H's binding to graphene is within 3% of a value inferred from its lifetime on graphite, and Si's bond in graphene's vacancy within 4% of its imaged length. Six of seven observed sites or moments are right. The exception is H on h-BN, which is seen on B in a thin film, and here rests unbonded. Nothing is checked for the chalcogenides, or for a barrier at a defect.", "known_errors": "The search can miss a lower path or minimum. Two random cases that were searched again, harder and from another seed, gave the same within 1 meV, which is too few to say how often. The cell's size is still untested for atoms. The other functionals are at the main one's lattice constant, so part of their spread is strain. In graphene and h-BN, RPBE gains about 0.8 eV for each Å by which the sheet's bonds lengthen in all, which can be most of a low barrier, and rev-vdW-DF2 a third of that. ", "definitions": "A minimum counts if the guest has pulled none of the sheet's atoms from its place and lies within 3.2 Å of the defect's axis, or else only where no other was found. A landing is the lowest such one that an atom dropped from that side relaxed into, which can lie within the sheet, or any lower one on the paths at over 2.1 Å from the middle on that side, if the way from there has the same top. A barrier is the path's top over that landing, so it leaves out the energy to get away again afterwards. The binding energy is the free atom's and the empty sheet's, less that of the deepest minimum that counts, which needn't lie on the path. A height is over the sheet's middle plane, as that lies about the atom.", "empty_sheet": {"cell": "Mo27S53O1", "lattice_constant_A": 3.176, "faces_are_alike": false, "widest_straight_channel_radius_to_the_nuclei_A": 1.78, "cell_moment_muB": 0, "gap_between_the_cells_levels_at_Γ_eV": {"r²SCAN+rVV10": 1.69, "HSE06+D3(BJ)": 2.12}, "about": "It was relaxed from the lowest form that an earlier search, in our DFT code, had found from starts near the plain cut. One whose atoms have hopped to other sites could be lower.", "largest_move_as_the_opening_relaxed_A": 0.17}, "free_atom_moment_muB": {"r²SCAN+rVV10": 1.0, "HSE06+D3(BJ)": 1.0, "rev-vdW-DF2": 1.0, "RPBE+D3(0)": 1.0}, "outcome": "A trap lies on the path, out of which the atom has to climb about 3.0 eV in r²SCAN+rVV10, more than the barrier from above. In r²SCAN+rVV10 the top lies 1.6 eV under the free atom, so the barrier and any rate are only those of moving between two bound sites, and not of getting free.", "energies": {"barrier_from_above_eV": {"r²SCAN+rVV10": 1.37, "HSE06+D3(BJ)": 1.15, "rev-vdW-DF2": 1.3, "RPBE+D3(0)": 1.44}, "barrier_from_below_eV": {"r²SCAN+rVV10": 1.49, "HSE06+D3(BJ)": 1.2, "rev-vdW-DF2": 1.38, "RPBE+D3(0)": 1.51}, "binding_energy_eV": {"r²SCAN+rVV10": 3.08, "HSE06+D3(BJ)": 3.34, "rev-vdW-DF2": 2.91, "RPBE+D3(0)": 2.98}, "top_over_the_free_atom_eV": {"r²SCAN+rVV10": -1.59, "HSE06+D3(BJ)": -2.15, "rev-vdW-DF2": -1.53, "RPBE+D3(0)": -1.48}, "deepest_minimum_over_an_adatom_on_the_perfect_sheet_eV": {"r²SCAN+rVV10": -0.29, "HSE06+D3(BJ)": -0.39, "rev-vdW-DF2": -0.23, "RPBE+D3(0)": -0.23}, "top_over_an_adatom_on_the_perfect_sheet_eV": {"r²SCAN+rVV10": 1.21, "HSE06+D3(BJ)": 0.81, "rev-vdW-DF2": 1.15, "RPBE+D3(0)": 1.28}}, "agreement": {"barrier_from_above": "The 4 functionals span 0.29 eV (21% of r²SCAN+rVV10's value), and agree on the sign.", "binding_energy": "The 4 functionals span 0.43 eV (14% of r²SCAN+rVV10's value), and agree on the sign.", "top_over_the_free_atom": "The 4 functionals span 0.67 eV (42% of r²SCAN+rVV10's value), and agree on the sign."}, "the_guest's_vibrations_per_cm": {"about": "Harmonic, and negative where imaginary. The sheet is held still, so the top's lowest, which is taken as the one along the path, can be real. Those under about 100, or 200 for H, are within the noise.", "at_the_landing_from_above": [74, 86, 1067], "at_the_top": [351, 591, 1045]}, "what_zero_point_energy_would_add_to_the_barrier_eV": 0.03, "landing_from_above": {"height_A": 2.67, "nearest_neighbours_A": {"O": [1.3]}, "moment_in_the_guest's_paw_sphere_muB": 0.02, "guest_bader_charge_e": 0.91, "largest_move_of_a_sheet_atom_A": 0.42, "sheet_bonds_opened": ["Mo–O from 2.07 to 2.61 Å"], "cell_moment_muB": {"r²SCAN+rVV10": 1.0, "HSE06+D3(BJ)": 1.0, "rev-vdW-DF2": 1.0, "RPBE+D3(0)": 1.0}, "gap_between_the_cells_levels_at_Γ_eV": {"r²SCAN+rVV10": 0.66, "HSE06+D3(BJ)": 1.31}}, "landing_from_below": {"height_A": -1.55, "nearest_neighbours_A": {"S": [1.84, 1.84, 1.95], "Mo": [2.12]}, "moment_in_the_guest's_paw_sphere_muB": 0.03, "guest_bader_charge_e": 1.19, "largest_move_of_a_sheet_atom_A": 0.63, "sheet_bonds_opened": ["Mo–S from 2.41 to 3.11 Å", "Mo–S from 2.40 to 3.15 Å"], "cell_moment_muB": {"r²SCAN+rVV10": 1.0, "HSE06+D3(BJ)": 1.0, "rev-vdW-DF2": 1.0, "RPBE+D3(0)": 1.0}, "gap_between_the_cells_levels_at_Γ_eV": {"r²SCAN+rVV10": 1.05, "HSE06+D3(BJ)": 1.6}}, "top_of_the_path": {"height_A": -0.03, "nearest_neighbours_A": {"O": [1.4], "S": [1.88], "Mo": [2.0, 2.3, 2.31]}, "moment_in_the_guest's_paw_sphere_muB": 0.02, "guest_bader_charge_e": 0.96, "largest_move_of_a_sheet_atom_A": 0.74, "sheet_bonds_opened": ["Mo–O from 2.07 to 3.04 Å", "Mo–S from 2.41 to 3.39 Å"], "cell_moment_muB": {"r²SCAN+rVV10": 1.0, "HSE06+D3(BJ)": 1.0, "rev-vdW-DF2": 1.0, "RPBE+D3(0)": 1.0}, "gap_between_the_cells_levels_at_Γ_eV": {"r²SCAN+rVV10": 0.59, "HSE06+D3(BJ)": 1.19}, "energy_of_deforming_the_sheet_alone_eV": 5.09}, "lower_minimum_with_an_atom_of_the_sheet_out_of_its_place": {"under_the_deepest_that_counts_on_the_quicker_settings_eV": 1.49, "height_A": 1.58, "from_the_axis_A": 0.2, "nearest_neighbours_A": {"O": [1.23], "Mo": [2.38, 2.38, 2.54]}, "sheet_bonds_opened": ["Mo–O from 2.07 to 3.19 Å", "Mo–O from 2.07 to 3.39 Å", "Mo–O from 2.07 to 3.39 Å"]}, "path": {"about": "From above to below, in r²SCAN+rVV10 on the quicker settings and the coarser mesh. Energies count from the landing from above, and the images' include the smearing's entropy. Images are only roughly relaxed, on springs, and can lie a few per cent over a saddle. Of two humps in a hop that mirror each other only one was climbed.", "steps": [{"minimum_eV": 0.0, "height_A": 2.67, "nearest_neighbours_A": {"O": [1.3]}}, {"hop": "climbed", "top_eV": 0.2, "images_height_A": [2.67, 2.54, 2.31, 2.23, 1.68], "images_eV": [0.0, 0.05, 0.19, 0.2, 0.05], "images_cell_moment_muB": [1.0, 1.0, 1.0, 1.0, 1.0]}, {"minimum_eV": 0.05, "height_A": 1.68, "nearest_neighbours_A": {"O": [1.46], "S": [1.87, 1.87], "Mo": [2.13]}}, {"hop": "climbed", "top_eV": 0.14, "images_height_A": [1.68, 1.7, 1.44, 1.37, 1.5, 1.58], "images_eV": [0.05, 0.14, -0.38, -1.18, -1.58, -1.59], "images_cell_moment_muB": [1.0, 1.0, 1.0, 1.0, 1.0, 1.0]}, {"minimum_eV": -1.59, "height_A": 1.58, "nearest_neighbours_A": {"O": [1.23], "Mo": [2.38, 2.38, 2.54]}}, {"hop": "climbed", "top_eV": 1.4, "images_height_A": [1.58, 1.49, 1.32, 1.02, 0.52, -0.03, -0.58], "images_eV": [-1.59, -1.6, -1.36, -0.67, -0.06, 1.4, 0.95], "images_cell_moment_muB": [1.0, 1.0, 1.0, 1.0, 1.0, 1.0, 1.0]}, {"minimum_eV": 0.95, "height_A": -0.58, "nearest_neighbours_A": {"O": [1.47], "S": [1.76], "Mo": [1.99, 2.35, 2.37]}}, {"hop": "climbed", "top_eV": 1.2, "images_height_A": [-0.58, -0.99, -1.33, -1.54, -1.65, -1.7], "images_eV": [0.95, 1.2, 0.74, 0.0, -0.27, -0.35], "images_cell_moment_muB": [1.0, 1.0, 1.0, 1.0, 1.0, 1.0]}, {"minimum_eV": -0.35, "height_A": -1.7, "nearest_neighbours_A": {"S": [1.65], "Mo": [2.36, 2.37, 2.5]}}, {"hop": "climbed", "top_eV": 0.5, "images_height_A": [-1.7, -1.63, -1.58, -1.61, -1.57, -1.72, -1.93, -1.89, -1.55], "images_eV": [-0.35, -0.31, -0.06, 0.5, 0.28, 0.01, 0.09, 0.04, -0.1], "images_cell_moment_muB": [1.0, 1.0, 1.0, 1.0, 1.0, 1.0, 1.0, 1.0, 1.0], "its_dips_relaxed": [{"minimum_eV": -0.1, "height_A": -1.55, "nearest_neighbours_A": {"S": [1.84, 1.84, 1.96], "Mo": [2.12]}}]}, {"minimum_eV": -0.1, "height_A": -1.55, "nearest_neighbours_A": {"S": [1.84, 1.84, 1.95], "Mo": [2.12]}}], "crosses_this_far_from_the_axis_A": 0.5, "higher_paths_tops_eV": [1.89]}, "structures": {"about": "Cartesian positions in Å, from r²SCAN+rVV10, of the guest and then of 24 of the sheet's atoms about its way.", "cell": [[14.29, 8.25, 0.0], [-14.29, 8.25, 0.0], [0.0, 0.0, 17.0]], "empty": ["Mo 3.16 -1.82 -0.02", "Mo 1.52 0.88 -0.07", "S 3.10 0.01 1.53", "S 3.17 0.01 -1.58", "Mo -1.52 0.88 -0.07", "O 0.00 0.00 1.02", "S 0.00 0.00 -1.73", "Mo -3.17 3.65 0.00", "S -1.56 2.68 1.53", "S -1.60 2.74 -1.58", "Mo 0.00 3.65 -0.02", "S 1.56 2.68 1.53", "S 1.60 2.74 -1.58", "Mo 3.17 3.65 0.00", "Mo -1.58 -4.57 0.00", "Mo -3.16 -1.82 -0.02", "S -1.55 -2.69 1.53", "S -1.58 -2.75 -1.58", "Mo 0.00 -1.76 -0.07", "S 1.55 -2.69 1.53", "S 1.58 -2.75 -1.58", "Mo -4.74 0.92 0.00", "S -3.10 0.01 1.53", "S -3.17 0.01 -1.58"], "landing_from_above": ["B -0.14 -0.05 2.68", "Mo 3.16 -1.83 -0.02", "Mo 1.66 0.96 -0.14", "S 3.14 0.02 1.51", "S 3.23 -0.02 -1.63", "Mo -1.59 0.90 0.01", "O -0.18 -0.11 1.38", "S 0.00 0.00 -1.55", "Mo -3.17 3.66 0.02", "S -1.57 2.74 1.57", "S -1.60 2.72 -1.55", "Mo 0.00 3.65 -0.02", "S 1.59 2.71 1.51", "S 1.60 2.80 -1.63", "Mo 3.18 3.68 -0.03", "Mo -1.59 -4.59 0.01", "Mo -3.16 -1.83 0.00", "S -1.59 -2.75 1.57", "S -1.57 -2.75 -1.55", "Mo -0.02 -1.83 0.01", "S 1.59 -2.73 1.57", "S 1.55 -2.75 -1.55", "Mo -4.76 0.92 0.01", "S -3.18 0.00 1.57", "S -3.17 0.02 -1.55"], "landing_from_below": ["B -1.59 0.64 -1.54", "Mo 3.16 -1.82 -0.06", "Mo 1.56 0.87 -0.08", "S 3.12 -0.01 1.51", "S 3.18 0.02 -1.62", "Mo -1.47 0.98 0.54", "O 0.10 -0.08 1.05", "S 0.06 -0.06 -1.96", "Mo -3.22 3.68 0.09", "S -1.59 2.95 1.79", "S -1.60 2.58 -1.33", "Mo 0.02 3.67 0.08", "S 1.60 2.66 1.56", "S 1.58 2.76 -1.55", "Mo 3.17 3.65 0.01", "Mo -1.58 -4.58 -0.03", "Mo -3.15 -1.83 -0.04", "S -1.54 -2.70 1.49", "S -1.58 -2.78 -1.61", "Mo 0.01 -1.80 -0.12", "S 1.55 -2.71 1.49", "S 1.59 -2.77 -1.63", "Mo -4.75 0.93 0.01", "S -3.23 -0.07 1.65", "S -3.26 -0.06 -1.83"], "top_of_the_path": ["B -0.42 0.23 -0.05", "Mo 3.25 -1.88 -0.08", "Mo 1.81 0.83 -0.13", "S 3.27 -0.06 1.51", "S 3.37 -0.04 -1.66", "Mo -2.14 1.24 0.14", "O 0.39 -0.22 0.99", "S 0.30 -0.17 -1.74", "Mo -3.26 3.83 0.04", "S -1.69 2.92 1.70", "S -1.71 2.86 -1.56", "Mo -0.06 3.61 0.02", "S 1.57 2.61 1.51", "S 1.57 2.72 -1.58", "Mo 3.15 3.63 -0.01", "Mo -1.57 -4.55 -0.01", "Mo -3.15 -1.75 0.02", "S -1.48 -2.66 1.51", "S -1.57 -2.72 -1.59", "Mo 0.19 -1.99 -0.13", "S 1.69 -2.81 1.51", "S 1.72 -2.90 -1.66", "Mo -4.95 0.91 0.04", "S -3.37 0.01 1.70", "S -3.33 0.06 -1.56"]}, "run_times": ["r²SCAN+rVV10 relaxations of the perfect sheet's unit in VASP, at eight lattice constants (3 atoms): 1,317 s on 8 vCPUs (AMD EPYC).", "r²SCAN+rVV10 relaxation in VASP, with any trials of other spin states, 20 runs (81 to 82 atoms): 361 to 12,402 s each on 32 vCPUs (AMD EPYC, Intel Xeon).", "a search for resting places and paths, by the learned potential PET-MAD-S 1.6 (82 atoms): 1,260 s on 8 vCPUs (AMD EPYC).", "r²SCAN+rVV10 relaxation of one image across its path, in VASP, 36 runs (82 atoms): 1,907 to 9,398 s each on 16 vCPUs (AMD EPYC, Intel Xeon).", "r²SCAN+rVV10 search for a saddle in VASP, with the guest's vibrations and any trials of other spin states there, 7 runs (82 atoms): 2,474 to 15,171 s each on 32 vCPUs (AMD EPYC, Intel Xeon).", "r²SCAN+rVV10 search for a saddle in VASP, which didn't settle (82 atoms): 19,005 s on 32 vCPUs (AMD EPYC).", "single points in VASP, with any trials of other spin states, by r²SCAN+rVV10, rev-vdW-DF2, RPBE+D3(0), 4 runs (81 to 82 atoms): 2,728 to 12,893 s each on 16 vCPUs (AMD EPYC).", "single points in VASP, with any trials of other spin states, by r²SCAN+rVV10, HSE06+D3(BJ), 4 runs (81 to 82 atoms): 3,277 to 8,939 s each on 32 vCPUs (AMD EPYC, Intel Xeon).", "single points in VASP, with any trials of other spin states, by r²SCAN+rVV10 (81 atoms): 3,086 s on 16 vCPUs (Intel Xeon).", "the guest's vibrations by finite differences, in r²SCAN+rVV10, in VASP (82 atoms): 2,130 s on 16 vCPUs (AMD EPYC).", "single points in VASP, with any trials of other spin states, by r²SCAN+rVV10, rev-vdW-DF2, RPBE+D3(0) (1 atoms): 1,488 s on 8 vCPUs (AMD EPYC).", "single points in VASP, with any trials of other spin states, by r²SCAN+rVV10, HSE06+D3(BJ) (1 atoms): 680 s on 8 vCPUs (AMD EPYC).", "single points in VASP, with any trials of other spin states, by r²SCAN+rVV10 (1 atoms): 112 s on 8 vCPUs (AMD EPYC)."]}